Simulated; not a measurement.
{"material": "amorphous SiO₂/largely crystalline HfO₂ with an oxide layer of 75% Mo and 25% Dy", "family": "dipole layers between amorphous silica and largely crystalline hafnia", "design": {"dopant": "Mo", "codopant": "Dy", "share": 25}, "added_cations_1e14_per_cm2": {"Dy": 1.81, "Mo": 5.44}, "method": "Learned potentials made this structure. NEP89 quenched the two films, and PET-MAD relaxed them, and then, with every mass set to 25 u, melted the middle of the stack at 5000 K, held it at 3200 K for 4.5 ps, cooled it to 1400 K in 9 ps and then to 100 K, and relaxed it. r²SCAN in our DFT code at 500 eV (PAW, Γ point, dipole correction) then relaxed it for up to 12 steps, towards 0.12 eV/Å. Atoms tagged 0 stayed where the potentials put them, and those tagged 2 moved as one body. The undoped stacks' and crystalline oxides' values were calculated beforehand in our DFT code, with the same PAW files. A threshold shift is the vacuum step of a blank, which is the same stack with a layer of HfO₂, less this stack's. The learned potential is poor for open 4f shells, so it melted Y in place of Dy, and only the DFT relaxation tells the two apart. There Dy is trivalent, with its 4f electrons held in the core, so their levels are left out of the gap.", "check_against_measurements": "This method missed its check: for six elements, differences between mean shifts were 0.32 V off, where 0.25 was allowed and predicting no change gives 0.44. That supports a large change's direction, and not its size. The other quantities are unchecked. Measured with Dy alone, in other stacks: about −0.25 V from a 1 nm cap, of which an unknown share reached the interface (Van Elshocht et al., Journal of Vacuum Science and Technology B 27, 209, 2009). No measured shift was compared for Mo.", "limits": "There is no silicon channel, gate metal or fixed charge, and the layer was put at the interface by hand. The potentials have no explicit long-range electrostatics. PET-MAD's energies favour large dipoles more than r²SCAN's do, so it probably exaggerates differences between layers. The slab's free faces can set its gap. The melt's height is fixed by an assumed volume for each oxide, which the added thickness mostly repeats.", "note": "This is one small glass. Its step scatters from glass to glass by 0.6 to 1.2 V, depending on the layer, so only the mean of many is a prediction. A state's shares are as our DFT code divides it among the atoms, and another division would give other shares.", "caution": "Some of these results are doubtful; see the notes after them.", "zero_of_the_shifts": "The blank only adds HfO₂ to HfO₂, which should shift nothing, yet its vacuum step lies 0.26 ± 0.05 V from that of the stack with no layer, for an unknown cause. So the zero of these shifts is unsure by about that much, and those from the blank were mostly more negative than the measured ones. This layer's mean shift is negative from the blank and positive from the stack with no layer, so the calculation doesn't show which way it moves a threshold.", "threshold_shift_of_all_cells_V": {"mean": -0.153, "standard_error": 0.077, "cells": 123, "mean_from_the_stack_with_no_layer": 0.105}, "r2SCAN": {"vacuum_step_hafnia_less_silica_eV": -2.264, "slab_gap_eV": 1.866, "highest_filled_state_shares": {"Si": 0.04, "O": 0.94, "Hf": 0.0, "Dy": 0.01, "Mo": 0.0}, "lowest_empty_state_shares": {"Si": 0.0, "O": 0.38, "Hf": 0.03, "Dy": 0.0, "Mo": 0.59}, "threshold_shift_V": 0.737, "largest_force_left_eV_per_angstrom": 0.112, "dopants": {"Dy": {"effective_coordination_number": 5.19, "oxygen_bond_angstrom": 2.251, "share_of_its_oxygens_on_Si": 0.33, "share_of_its_oxygens_on_Hf": 0.25}, "Mo": {"effective_coordination_number": 3.97, "oxygen_bond_angstrom": 1.779, "share_of_its_oxygens_on_Si": 0.05, "share_of_its_oxygens_on_Hf": 0.36}}, "Si_O_Si_bridges": 46, "oxygens_on_one_Si": 4, "O_O_bonds": 0}, "structure_from_the_learned_potentials": {"cell_angstrom": [10.5, 10.5, 31.0], "elements": "Si Si O O Si O Si O Si Si O O O O O O Si O O Si O O Si O O O O O Si O O O O Si O O Si Si O O Si O Si Si O O Si Si O O O O O O Si O O O O O O O Si O O Si O Si Si O O Si O O O Hf Hf O Hf Hf O Hf Hf O O O O O O Hf O O O O O O O O O Hf Hf O O O Hf Hf O O O Hf O O O O Hf O Hf O O Hf Hf O Hf Hf Hf Hf O O O O O Hf O Hf O O O O O Hf O O O Hf O O O O Dy O Mo Mo O O O O Mo O O O O O O Mo O O O O Dy O Mo Mo O", "tags": "10101111000111100010000110110000000110011110001110101001110001100001000111221222111212212211122122212112111212222121112212112121112222112121112211111111111111111111111111111", "positions_angstrom": [[0.68, 4.393, 12.025], [3.743, 7.962, 6.455], [9.198, 8.023, 13.248], [6.683, 7.696, 8.35], [9.054, 6.731, 12.269], [1.172, 7.645, 9.846], [6.102, 9.695, 12.424], [2.722, 5.62, 9.477], [7.82, 4.75, 7.508], [2.595, 2.684, 7.784], [5.491, 1.182, 6.621], [2.586, 1.443, 13.243], [4.808, 5.818, 12.732], [4.71, 10.347, 12.994], [6.092, 9.99, 10.801], [7.615, 5.301, 9.026], [2.109, 6.927, 8.764], [10.08, 1.79, 8.621], [6.045, 6.789, 10.7], [6.416, 6.373, 9.234], [4.412, 10.348, 8.583], [3.906, 3.559, 8.103], [4.159, 0.345, 7.047], [7.545, 10.153, 13.054], [5.987, 8.145, 12.844], [9.396, 4.462, 7.344], [4.292, 3.472, 13.341], [4.101, 1.124, 10.875], [6.806, 7.455, 6.738], [1.114, 6.364, 7.632], [6.284, 1.548, 9.118], [2.072, 2.208, 9.22], [2.573, 7.153, 5.603], [4.028, 4.717, 9.224], [5.128, 5.672, 8.571], [0.374, 3.832, 10.477], [10.113, 8.117, 9.857], [6.64, 1.864, 7.552], [7.368, 5.939, 6.482], [2.287, 4.806, 12.176], [0.605, 10.368, 11.601], [10.309, 5.736, 12.322], [8.937, 9.563, 13.721], [9.496, 8.738, 6.81], [3.752, 9.564, 6.155], [1.523, 3.654, 7.111], [3.392, 0.506, 12.242], [0.569, 2.345, 9.823], [4.413, 4.156, 10.706], [0.493, 5.216, 5.415], [7.604, 6.042, 12.609], [6.892, 3.44, 7.275], [0.278, 3.318, 13.105], [9.544, 8.254, 8.371], [1.056, 6.641, 6.04], [9.068, 7.235, 10.709], [10.202, 9.541, 10.58], [0.478, 1.38, 11.095], [3.296, 7.754, 8.019], [2.926, 1.389, 6.894], [8.011, 1.134, 7.155], [10.261, 10.392, 13.034], [3.881, 4.587, 12.182], [10.473, 7.84, 5.858], [5.292, 7.533, 6.122], [9.605, 1.288, 7.127], [10.063, 10.273, 6.745], [5.225, 0.512, 9.856], [0.107, 3.94, 6.407], [7.954, 8.522, 6.268], [10.096, 2.412, 6.018], [6.125, 6.656, 12.295], [2.876, 4.445, 20.615], [1.042, 0.599, 20.124], [1.945, 4.037, 23.768], [8.665, 0.536, 25.15], [7.098, 2.495, 19.823], [4.664, 7.542, 23.575], [3.418, 0.538, 25.16], [6.079, 2.288, 24.049], [2.636, 2.416, 18.376], [1.85, 9.172, 20.204], [1.764, 2.52, 20.316], [9.916, 4.04, 23.564], [8.599, 2.119, 21.205], [9.915, 0.539, 23.568], [4.714, 2.292, 25.526], [5.877, 9.291, 21.92], [4.664, 0.542, 23.572], [0.832, 5.788, 24.05], [6.321, 0.546, 20.092], [5.842, 7.655, 19.972], [9.009, 10.333, 19.5], [9.913, 7.54, 23.565], [1.944, 7.54, 23.77], [1.207, 3.159, 15.864], [9.962, 2.291, 25.524], [7.522, 9.289, 25.574], [7.522, 5.784, 25.579], [7.304, 9.234, 20.08], [6.079, 9.288, 24.052], [0.534, 2.367, 21.94], [8.259, 4.207, 19.889], [2.272, 2.289, 25.585], [9.632, 7.503, 21.481], [9.798, 0.44, 21.323], [2.986, 7.28, 20.281], [2.273, 9.289, 25.584], [6.816, 7.27, 15.585], [3.417, 7.538, 25.162], [7.194, 0.538, 23.758], [4.664, 4.046, 23.574], [1.944, 0.538, 23.772], [0.484, 7.614, 19.938], [0.832, 2.288, 24.053], [5.88, 2.312, 21.897], [7.042, 5.841, 20.183], [5.524, 5.807, 21.842], [9.964, 9.285, 25.524], [8.668, 7.535, 25.151], [9.582, 4.044, 21.432], [7.521, 2.286, 25.573], [4.735, 0.513, 21.403], [4.561, 7.709, 21.461], [0.831, 9.288, 24.053], [1.548, 5.843, 19.948], [7.194, 4.038, 23.759], [8.351, 7.431, 19.897], [6.962, 5.949, 18.097], [8.552, 9.293, 21.73], [7.191, 7.536, 23.766], [3.417, 4.038, 25.161], [9.963, 5.786, 25.521], [8.667, 4.036, 25.149], [0.528, 5.782, 21.836], [0.614, 9.238, 21.876], [4.714, 5.789, 25.536], [9.297, 7.446, 16.957], [2.271, 5.789, 25.581], [4.569, 3.899, 21.497], [9.064, 9.866, 15.285], [8.428, 5.788, 21.793], [4.716, 9.291, 25.53], [6.077, 5.786, 24.057], [7.961, 2.347, 17.956], [3.366, 9.448, 21.548], [7.319, 9.019, 17.892], [0.685, 5.955, 15.2], [9.604, 9.673, 17.389], [3.924, 2.078, 16.02], [3.943, 1.3, 17.907], [4.327, 3.612, 15.179], [9.961, 4.417, 17.186], [0.434, 4.007, 19.886], [8.993, 2.447, 15.286], [10.433, 1.316, 17.328], [2.479, 9.181, 16.47], [3.978, 10.191, 16.838], [2.941, 7.666, 15.902], [5.867, 4.055, 15.666], [3.416, 2.102, 21.387], [3.194, 4.84, 15.793], [3.709, 0.206, 19.362], [7.536, 7.34, 17.111], [1.709, 5.692, 17.95], [5.771, 4.061, 19.93], [1.489, 9.155, 18.026], [1.471, 10.031, 15.345], [0.724, 1.669, 14.254], [2.175, 9.949, 11.74], [9.389, 2.693, 16.932], [1.214, 4.891, 16.371], [5.433, 2.036, 18.268]]}, "structure_after_r2SCAN": {"cell_angstrom": [10.5, 10.5, 31.0], "elements": "Si Si O O Si O Si O Si Si O O O O O O Si O O Si O O Si O O O O O Si O O O O Si O O Si Si O O Si O Si Si O O Si Si O O O O O O Si O O O O O O O Si O O Si O Si Si O O Si O O O Hf Hf O Hf Hf O Hf Hf O O O O O O Hf O O O O O O O O O Hf Hf O O O Hf Hf O O O Hf O O O O Hf O Hf O O Hf Hf O Hf Hf Hf Hf O O O O O Hf O Hf O O O O O Hf O O O Hf O O O O Dy O Mo Mo O O O O Mo O O O O O O Mo O O O O Dy O Mo Mo O", "tags": "10101111000111100010000110110000000110011110001110101001110001100001000111221222111212212211122122212112111212222121112212112121112222112121112211111111111111111111111111111", "positions_angstrom": [[0.726, 4.371, 12.035], [3.743, 7.962, 6.455], [9.236, 7.993, 13.231], [6.683, 7.696, 8.35], [9.089, 6.696, 12.26], [1.183, 7.652, 9.848], [6.139, 9.66, 12.405], [2.722, 5.619, 9.482], [7.82, 4.75, 7.508], [2.595, 2.684, 7.784], [5.491, 1.182, 6.621], [2.672, 1.41, 13.254], [4.852, 5.786, 12.746], [4.745, 10.298, 12.981], [6.111, 9.964, 10.786], [7.615, 5.301, 9.026], [2.109, 6.927, 8.764], [10.08, 1.79, 8.621], [6.06, 6.783, 10.707], [6.416, 6.373, 9.234], [4.412, 10.348, 8.583], [3.906, 3.559, 8.103], [4.159, 0.345, 7.047], [7.583, 10.127, 13.035], [6.038, 8.116, 12.855], [9.396, 4.462, 7.344], [4.389, 3.402, 13.258], [4.131, 1.11, 10.875], [6.806, 7.455, 6.738], [1.114, 6.364, 7.632], [6.284, 1.548, 9.118], [2.072, 2.208, 9.22], [2.573, 7.153, 5.603], [4.028, 4.717, 9.224], [5.128, 5.672, 8.571], [0.39, 3.818, 10.494], [10.12, 8.105, 9.848], [6.64, 1.864, 7.552], [7.368, 5.939, 6.482], [2.337, 4.778, 12.186], [0.631, 10.346, 11.569], [10.347, 5.708, 12.339], [8.98, 9.535, 13.688], [9.496, 8.738, 6.81], [3.752, 9.564, 6.155], [1.523, 3.654, 7.111], [3.436, 0.469, 12.229], [0.572, 2.34, 9.822], [4.443, 4.147, 10.689], [0.493, 5.216, 5.415], [7.641, 6.005, 12.595], [6.892, 3.44, 7.275], [0.368, 3.285, 13.119], [9.544, 8.254, 8.371], [1.056, 6.641, 6.04], [9.096, 7.206, 10.705], [10.204, 9.534, 10.565], [0.508, 1.364, 11.09], [3.296, 7.754, 8.019], [2.926, 1.389, 6.894], [8.011, 1.134, 7.155], [10.299, 10.362, 13.008], [3.93, 4.564, 12.168], [10.473, 7.84, 5.858], [5.292, 7.533, 6.122], [9.605, 1.288, 7.127], [10.063, 10.273, 6.745], [5.244, 0.496, 9.846], [0.107, 3.94, 6.407], [7.954, 8.522, 6.268], [10.096, 2.412, 6.018], [6.165, 6.628, 12.295], [3.153, 4.288, 20.537], [1.335, 0.442, 20.042], [2.217, 3.884, 23.678], [8.936, 0.383, 25.06], [7.365, 2.343, 19.738], [4.935, 7.389, 23.485], [3.69, 0.385, 25.07], [6.351, 2.134, 23.96], [2.898, 2.275, 18.3], [2.131, 9.01, 20.119], [2.054, 2.365, 20.225], [10.187, 3.887, 23.474], [8.882, 1.96, 21.122], [10.186, 0.386, 23.478], [4.986, 2.138, 25.436], [6.162, 9.136, 21.829], [4.936, 0.389, 23.482], [1.103, 5.635, 23.96], [6.602, 0.392, 20.002], [6.121, 7.503, 19.876], [9.291, 10.195, 19.415], [10.185, 7.386, 23.475], [2.216, 7.387, 23.68], [1.328, 3.049, 15.855], [10.234, 2.138, 25.434], [7.794, 9.136, 25.484], [7.793, 5.631, 25.489], [7.592, 9.086, 19.989], [6.351, 9.135, 23.962], [0.814, 2.215, 21.851], [8.533, 4.046, 19.827], [2.543, 2.135, 25.495], [9.913, 7.354, 21.391], [10.087, 0.291, 21.225], [3.265, 7.119, 20.212], [2.544, 9.136, 25.494], [7.153, 7.117, 15.534], [3.688, 7.385, 25.072], [7.465, 0.385, 23.668], [4.936, 3.892, 23.484], [2.216, 0.385, 23.682], [0.766, 7.453, 19.859], [1.103, 2.135, 23.964], [6.161, 2.162, 21.804], [7.332, 5.687, 20.09], [5.811, 5.656, 21.759], [10.235, 9.131, 25.434], [8.94, 7.382, 25.061], [9.865, 3.882, 21.342], [7.792, 2.133, 25.483], [5.013, 0.355, 21.295], [4.851, 7.554, 21.365], [1.102, 9.134, 23.963], [1.834, 5.689, 19.87], [7.466, 3.885, 23.67], [8.637, 7.285, 19.813], [7.303, 5.776, 18.013], [8.838, 9.148, 21.643], [7.462, 7.383, 23.676], [3.688, 3.885, 25.071], [10.234, 5.632, 25.431], [8.939, 3.882, 25.059], [0.81, 5.624, 21.754], [0.901, 9.081, 21.793], [4.985, 5.636, 25.446], [9.63, 7.36, 16.88], [2.542, 5.636, 25.491], [4.85, 3.749, 21.403], [9.133, 9.837, 15.249], [8.712, 5.641, 21.704], [4.987, 9.138, 25.44], [6.348, 5.633, 23.967], [8.254, 2.218, 17.91], [3.656, 9.293, 21.447], [7.61, 8.869, 17.818], [0.92, 5.858, 15.11], [9.863, 9.59, 17.274], [4.162, 1.945, 15.932], [4.201, 1.16, 17.806], [4.511, 3.494, 15.09], [10.146, 4.392, 17.135], [0.714, 3.851, 19.795], [9.179, 2.375, 15.264], [10.677, 1.213, 17.262], [2.652, 9.083, 16.355], [4.169, 10.059, 16.707], [3.075, 7.591, 15.707], [6.059, 3.955, 15.538], [3.705, 1.947, 21.289], [3.37, 4.694, 15.737], [4.02, 0.046, 19.256], [7.872, 7.192, 17.057], [1.959, 5.596, 17.866], [6.043, 3.916, 19.839], [1.754, 9.006, 17.96], [1.527, 9.944, 15.343], [0.798, 1.596, 14.22], [2.202, 9.936, 11.724], [9.665, 2.62, 16.881], [1.391, 4.804, 16.314], [5.695, 1.893, 18.178]]}, "notes_on_the_results": {"known_limit": "Where our DFT code holds a lanthanide's 4f shell in the core, it uses pslibrary's PAW files with an added f projector. That projector was set by agreement with VASP, so a repeat in VASP isn't wholly independent. "}, "run_times": ["melt and quench of 2 cells with the learned potential PET-MAD, 64 runs (173 atoms): 3,286 to 8,444 s each on 4 vCPUs (AMD EPYC, Intel Xeon).", "r²SCAN relaxation in our DFT code, 126 runs (173 atoms): 131 to 970 s each on 16 vCPUs (AMD EPYC, Intel Xeon).", "HSE06 single point in our DFT code, 4 runs (173 atoms): 811 to 1,374 s each on 16 vCPUs (AMD EPYC, Intel Xeon)."]}